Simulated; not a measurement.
{"formula": "Y5Ge3O", "space_group": "P6_3/mcm", "property": "optical response and colour of a metal", "method": {"name": "r²SCAN", "program": "dft", "known_error": "In our tests on 21 metals, its reflectance near 633 nm missed the measured one by 4 percentage points in the median, but by 19 to 28 in copper, TiN and AuAl₂, and in an earlier test by 38 in VN."}, "notes": ["The spectrum is that of independent particles, without local fields or spin–orbit coupling. The free electrons' damping isn't calculated, but taken as 0.1 eV. The transitions between bands are smeared by 0.1 eV, and their lifetimes, which would smooth peaks and dips, are left out.", "A reflectance is a flat surface's at normal incidence, and the colour is that of its mirror reflection in daylight. They and ε are means over polarisations. The film is free-standing and has that mean ε, and the sunlight is AM1.5G. The sphere is far smaller than the wavelength, and a value for a range is a mean over photon energy. The dip is the lowest clear local minimum from 390 to 750 nm, and its place is only rough.", "The lowest plasmon is taken as the first energy at which ε₁ rises through zero with an ε₂ under 2, or under 5 if that zero is sharp. The strongest peak of energy loss can lie far higher. Over 8 eV ε₁ often grazes zero, so the plasmon can be many eV wide, and another zero could have counted. Its energy hasn't been tested against measurement."], "values": {"unscreened_plasma_energy_of_free_electrons_eV": 1.74, "least_unscreened_plasma_energy_over_polarisations_eV": 1.67, "polarisation_of_plasmon_and_onset": "along c", "lowest_plasmon_eV": 14.72, "interband_onset_eV": null, "reflectance_percent": {"450 nm": 42, "550 nm": 41, "633 nm": 39, "650 nm": 38}, "permittivity_at_633_nm": {"ε1": 8.2, "ε2": 11}, "dip_in_reflectance": {"wavelength_nm": 660, "reflectance_percent": 38}, "interband_ε2": {"0.5 eV": 31, "0.75 eV": 14, "1 eV": 16, "1.25 eV": 20, "1.5 eV": 16, "2 eV": 12, "3 eV": 13, "5 eV": 9.2}, "colour_CIELAB": {"L*": 70, "a*": -1, "b*": -2, "C*": 2}, "sunlight_absorbed_by_an_opaque_piece_percent": 56, "daylight_through_a_10_nm_film_percent": 33, "width_of_hyperbolic_range_eV": 0.0, "absorption_of_a_small_sphere_in_water_um2_per_um3": {"400 to 700 nm": 13, "700 to 1350 nm": 6.1}, "mean_interband_ε2_from_800_to_2500_nm": 18}, "structure": {"cell": {"a": 8.433, "c": 6.286}, "sites": [["Y", "4d", "1/3", "2/3", 0], ["Y", "6g", 0.2306, 0, 0.25], ["Ge", "6g", 0.6024, 0, 0.25], ["O", "2b", 0, 0, 0]], "relaxed_in": "r²SCAN", "starting_structure": "a guess, made by putting other elements into another crystal's structure, and relaxing or resizing it with learned potentials"}, "ground_state": {"method": "r²SCAN", "program": "dft", "energy_above_hull_meV_per_atom": 7, "magnetic_order": "none"}, "notes_on_the_results": {"notes": ["The free electrons' plasma energy is 1.74 eV (1.7 across c and 1.9 along c). The plasmon is given for light polarised along c, where the crystal conducts best. That polarisation's ε₁ first rises through zero at 0.37 eV, but with an ε₂ of 15 that is too damped to count as a plasmon. The lowest zero that is sharp, or has little loss, is the plasmon at 14.72 eV.", "Up to 8 eV, the mean ε₂ of the transitions between bands has a local peak of 20 at 1.2 eV. For light polarised along c, the ε₂ of the transitions between bands is already over 1 at 0.3 eV, the lowest energy that is looked at, so no onset is given. A clear window, in which it stays under 1 just above the plasmon, is looked for only where the plasmon lies under 5 eV.", "The absorption of a small sphere of it in water has no strong, clear peak between 0.5 and 5 eV, but rises to 48 μm² per μm³ by 5 eV. The sphere's plasmon needs ε₁ near −3.5 and a small ε₂.", "From 4.55 eV to 5.26 eV, ε₁ is negative for one polarisation and positive for another, and that is the widest of several such stretches. But to count as hyperbolic it has to be larger in size than ε₂ in both, and no such range is 0.05 eV wide. Within that stretch it comes nearest at 4.89 eV, where ε is 2.1 + 9.5i across c and −1.9 + 8.4i along c."]}, "run_times": {"this_property": ["r²SCAN single point with independent-particle optics (18 atoms, 175 k-points, 160 empty bands): 55 min on 4 vCPUs (AMD EPYC)."]}}